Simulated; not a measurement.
{"formula": "CsCdSbS3", "space_group": "P2_1/m", "property": "electric field gradients and quadrupole couplings", "method": {"name": "r²SCAN+rVV10", "program": "dft", "known_error": "In our tests on 74 crystals, 83 quadrupole couplings of various elements lay typically 10% from the measured ones, and within 25% four times in five, though small ones can be far off."}, "notes": ["The gradients are for atoms at rest. Vzz is the tensor's principal value of largest size. A coupling is the size of eQVzz/h, for the isotope's tabulated quadrupole moment Q (Stone, IAEA, INDC(NDS)-0833, 2021). A site's number counts its element's sites in the structure's order.", "Spin–orbit coupling is left out, which can move the gradients at and beside Sb. In our tests it moved some heavy elements' by next to nothing, and Bi's in Bi₂Se₃ by over half.", "The remaining notes are on the crystal's structure and ground state.", "The gap in r²SCAN+rVV10 is typically 20 to 30% too narrow, by our tests."], "values": {"sites": {"Cs": {"Vzz_1e21_V_per_m2": -6.41, "asymmetry": 0.45, "isotope": "133Cs", "quadrupole_coupling_size_MHz": 0.532, "highest_NQR_line_MHz": 0.112}, "Cd": {"Vzz_1e21_V_per_m2": 4.58, "asymmetry": 0.17}, "Sb": {"Vzz_1e21_V_per_m2": -22.1, "asymmetry": 0.05, "Vzz_axis": "towards a neighbouring S", "isotope": "121Sb", "quadrupole_coupling_size_MHz": 291, "highest_NQR_line_MHz": 87.2}, "S1": {"Vzz_1e21_V_per_m2": 3.82, "asymmetry": 0.19, "isotope": "33S", "quadrupole_coupling_size_MHz": 6.4, "highest_NQR_line_MHz": 3.22}, "S2": {"Vzz_1e21_V_per_m2": 9.15, "asymmetry": 0.04, "isotope": "33S", "quadrupole_coupling_size_MHz": 15.4, "highest_NQR_line_MHz": 7.68}, "S3": {"Vzz_1e21_V_per_m2": 2.15, "asymmetry": 0.63, "isotope": "33S", "quadrupole_coupling_size_MHz": 3.61, "highest_NQR_line_MHz": 1.92}}}, "structure": {"cell": {"a": 9.316, "b": 4.107, "c": 10.184, "beta": 106.28}, "sites": [["Cs", "2e", 0.1873, 0.25, 0.2294], ["Cd", "2e", 0.1023, 0.25, 0.6121], ["Sb", "2e", 0.6539, 0.25, 0.1271], ["S", "2e", 0.1522, 0.25, 0.8717], ["S", "2e", 0.5618, 0.25, 0.8783], ["S", "2e", 0.8115, 0.25, 0.4901]], "relaxed_in": "r²SCAN+rVV10", "starting_structure": "a calculated one from the Alexandria database"}, "ground_state": {"method": "r²SCAN+rVV10", "program": "dft", "energy_above_hull_meV_per_atom": 59, "magnetic_order": "none"}, "notes_on_the_results": {"notes": ["By Löwdin's projections, Sb's p orbital along the axis of Vzz holds 0.85 electrons, and the two across it 0.74 each on average. These counts move charge from anions to cations, so they compare only between sites with like neighbours, and to about 0.03 electron. In our tests an imbalance of under 0.2 electron followed the gradient poorly."]}, "run_times": {"this_property": ["r²SCAN+rVV10 single point with electric field gradients (12 atoms, 100 k-points): 6 s on 16 vCPUs (AMD EPYC).", "r²SCAN+rVV10 single point (12 atoms, 100 k-points): 7 s on 16 vCPUs (AMD EPYC).", "Together these used 3.5 vCPU-minutes."]}}